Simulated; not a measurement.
{"formula": "C6H6AgNO3S", "space_group": "P2_1/c", "property": "point defect", "of": {"defect": "H vacancy", "site": ["H", "4e", 0.127, -0.0101, 0.613]}, "method": {"name": "HSE06 supercell at one k-point, with the atoms held where r²SCAN+rVV10 left them after a search in PBEsol, and corrected for its size", "program": "VASP 6.6.1, with our DFT code for the band gap and the permittivities, and pydefect 0.10.1 for the correction", "known_error": "This sort of defect wasn't checked systematically, but donors' levels deeper than 0.1 eV were 0.3 eV from measured ones on average, and anion vacancies' 0.5 eV; it binds localised holes less deeply than our study in r²SCAN, by up to 2 eV in the widest gaps."}, "notes": ["Only the nearest neighbours are listed, so longer bonds may be left out.", "The remaining notes are on the crystal's structure and ground state.", "r²SCAN+rVV10 puts Cu's and Ag's filled d levels too high, so such a compound's gap is typically 0.6 to 1.1 eV too narrow, and can close."], "caution": "Some of these results are doubtful; see the notes after them.", "values": {"host_band_gap_eV": 4.22, "stable_charges": [0, -1], "further_charges_may_be_stable": true, "transition_levels": [{"charges": "0/-1", "above_valence_band_eV": 1.96, "below_conduction_band_eV": 2.26}]}, "structure": {"cell": {"a": 9.104, "b": 8.778, "c": 9.383, "beta": 100.9}, "sites": [["Ag", "4e", 0.0398, 0.2173, 0.1153], ["C", "4e", 0.3257, 0.093, 0.6258], ["C", "4e", 0.3716, 0.615, 0.7571], ["C", "4e", 0.3812, 0.0334, 0.7633], ["C", "4e", 0.4224, 0.1648, 0.5476], ["C", "4e", 0.4265, 0.676, 0.8941], ["C", "4e", 0.4674, 0.5433, 0.6793], ["O", "4e", 0.1067, 0.5046, 0.7608], ["O", "4e", 0.1247, 0.7263, 0.2069], ["O", "4e", 0.1652, 0.5822, 0.5285], ["N", "4e", 0.1712, 0.0803, 0.5673], ["H", "4e", 0.127, -0.0101, 0.613], ["H", "4e", 0.1519, 0.0657, 0.4573], ["H", "4e", 0.3053, 0.522, 0.3231], ["H", "4e", 0.3513, 0.7319, 0.9546], ["H", "4e", 0.3789, 0.2103, 0.4403], ["H", "4e", 0.4221, 0.4945, 0.5744], ["S", "4e", 0.1792, 0.6202, 0.6827]], "relaxed_in": "r²SCAN+rVV10", "starting_structure": "a measured one from the Crystallography Open Database"}, "ground_state": {"method": "r²SCAN+rVV10", "program": "our DFT code", "energy_above_hull_meV_per_atom": 235, "magnetic_order": "none"}, "notes_on_the_results": {"notes": ["Charges from +3 to −1 were calculated, in a supercell of 72 atoms whose images lie 8.8 Å apart. There, at one mean-value k-point, away from Γ, VASP relaxed eleven defect structures with PBEsol, and then, with r²SCAN+rVV10, the best at each charge that the defect held. A relaxation stops, often at its first step in the second functional, once it is predicted to gain under 4 meV more in the first or 8 meV in the second, and that gain is counted. One that runs out of steps may have up to 50 meV left. The size correction (after Kumagai and Oba) uses a static permittivity of 4.2 to 5.2 by axis. Of three sites it is on the one that is lowest at a charge of +1, by 1.08 and 1.20 eV in PBEsol. Its other charges were started only there, and on another site its levels may differ. Of the six sites that H has, only three were calculated.", "VASP then ran HSE06 on three of the defect's structures and on the perfect cell, with the atoms held. Those are the states that were stable in r²SCAN or might become so, and the hybrid hasn't tested any other charge. The valence-band top is the perfect cell's highest level, moved by r²SCAN's step from its k-point to the true top, and the gap of 4.2 eV is HSE06's by our DFT code.", "As the Fermi level rises through the gap, the defect's charge goes from 0 to −1. (0/−1) lies 1.96 eV above the valence-band top and 2.26 eV below the conduction-band bottom. No positive state was found to be stable in the gap (but no starting structure put a second hole into the first one's distortion).", "Counting from the valence-band top, the study from r²SCAN+rVV10's energies, in the same gap, has (0/−1) at 2.39 eV. That study's energy at a charge of 0 isn't plain r²SCAN's, whose self-interaction tends to spread a carrier. The trapped hole's energy is taken from its orbital, as calculated in the same structure without that carrier.", "At a charge of 0, with one unpaired electron and 34% of the atoms' spin on one N, one H atom nearby moves 1.1 Å away from the site, and then has 1 N at 1.02 Å, while one other H atom moves 0.7 Å. At a charge of −1, one H atom nearby moves 1.3 Å away from the site, and then has 1 N at 1.02 Å, while one other H atom moves 0.8 Å.", "With self-interaction taken out, the study in r²SCAN traps a hole 2.39 eV from the valence-band top, at a charge of 0. Methods can differ by half an eV or more on such a carrier, even on one structure.", "HSE06 often makes so wide a gap too narrow, by a few tenths of an eV or, in the widest, by over 2 eV, so levels may lie further from one edge or both than is given, and one just inside the true gap may be missed."]}, "run_times": {"this_property": ["Our DFT code, r²SCAN single point, 2 runs (72 atoms): 11 s (18 k-points) and 20 s (60 k-points) on 16 vCPUs (AMD EPYC).", "Our DFT code, r²SCAN single point with band energies, 5 runs (72 atoms): from 12 s (24 k-points, bands at 4 k-points) to 28 s (18 k-points, bands at 47 k-points) on 16 vCPUs (AMD EPYC), summing to 1.8 min.", "Our DFT code, HSE06 single point with band energies (72 atoms, 8 k-points, bands at 1 k-point): 2.1 min on 32 vCPUs (Intel Xeon).", "Our DFT code, r²SCAN DFPT Γ-point phonons, permittivity and Born charges with their ground state (72 atoms, 18 k-points, further k-points of its own for the field's response): 3.9 min on 16 vCPUs (AMD EPYC).", "pydefect, finite-size charge corrections, 31 runs: 2 to 4 s each on 4 vCPUs (AMD EPYC), summing to 71 s.", "Its runs, timed or not, include those on the perfect crystal, and the semilocal search for the defect's structures."]}}